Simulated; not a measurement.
{"formula": "Zr3Br4Cl2", "space_group": "P3m1", "property": "spin–orbit splittings at the band edges", "method": {"name": "r²SCAN with spin–orbit coupling", "program": "dft", "known_error": "In our tests on 11 semiconductors with no atom heavier than tellurium, r²SCAN's split-off energies were typically 5% under the measured ones (in Carrier and Wei, arXiv:cond-mat/0403409), while its gaps are usually too narrow, and its spin splittings have had only one test against measurement (Sakano et al., arXiv:1205.3005)."}, "notes": ["The bands, and so the gap, were made self-consistent with spin–orbit coupling, with no atom moved.", "Coordinates of k are in the reciprocal axes of the conventional cell."], "caution": "The crystal's structure or ground state is in some doubt; see the notes after the results.", "values": {"r²SCAN_gap_without_the_coupling_eV": 0.73, "r²SCAN_gap_with_the_coupling_eV": 0.7, "valence_top_at": "H", "conduction_bottom_at": "near k = (0.13, 0.13, 0)", "valence_spin_splitting_meV": 1, "conduction_spin_splitting_meV": 8}, "structure": {"cell": {"a": 3.487, "c": 20.779}, "sites": [["Zr", "1a", 0, 0, 0], ["Zr", "1a", 0, 0, 0.3449], ["Zr", "1b", "1/3", "2/3", 0.6658], ["Br", "1a", 0, 0, 0.5768], ["Br", "1a", 0, 0, 0.7548], ["Br", "1b", "1/3", "2/3", 0.089], ["Br", "1b", "1/3", "2/3", 0.911], ["Cl", "1b", "1/3", "2/3", 0.2643], ["Cl", "1b", "1/3", "2/3", 0.4255]], "relaxed_in": "r²SCAN+rVV10", "starting_structure": "a calculated one from the Alexandria database"}, "ground_state": {"method": "r²SCAN+rVV10", "program": "dft", "energy_above_hull_meV_per_atom": 15, "magnetic_order": "none"}, "notes_on_the_results": {"notes": ["Without the coupling, neither edge is a threefold level that lies clear of the other bands, so no split-off energy is given.", "Spins at the valence edge: the band's two branches lie within 1 meV of each other. The edge is a valley away from the k-points at which time reversal makes them meet, so it has no linear coefficient.", "Spins at the conduction edge: the band's two branches lie 8.4 meV apart. The edge is a valley away from the k-points at which time reversal makes them meet, so it has no linear coefficient.", "The remaining notes are on the crystal's structure and ground state.", "At its size, the gap in r²SCAN+rVV10 is typically 20 to 40% too narrow, by our tests, and can be under half the real one."]}, "run_times": {"this_property": ["r²SCAN single point, 2 runs (9 atoms): 4 s (98 k-points) and 5 s (225 k-points) on 4 vCPUs (AMD EPYC).", "r²SCAN single point with band energies, 2 runs (9 atoms, 144 k-points): 9 s (bands at 34 k-points) and 14 s (bands at 79 k-points) on 4 vCPUs (AMD EPYC).", "r²SCAN+SOC single point with band energies (9 atoms, 144 k-points, with a search for the band edges over many further k-points): 13 s on 16 vCPUs (AMD EPYC).", "Together these used 5.6 vCPU-minutes."]}}